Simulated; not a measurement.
{"material": "amorphous Al₆₂La₃₈ oxide", "family": "silicate glasses and oxynitrides", "design": {"base": "Al", "second": "La", "second_percent": 38, "third": null, "third_percent": 0, "fourth": null, "fourth_percent": 0, "nitrogen": 0}, "nominal_atomic_percent": {"Al": 24.8, "La": 15.2, "O": 60.0}, "method": "One cell of this glass, which learned potentials quenched from the melt and DFT then relaxed. One cell's values scatter about the glass's. Springs kept the hot anions from pairing. So fast a quench leaves more disorder than a real glass has, and the composition may really crystallise or unmix. VASP then calculated the cells in r²SCAN+rVV10 at one k-point, without spin. A cell counts as relaxed if no force is over 0.15 eV/Å. A learned potential proposes how the ions follow a strain or a field, and directions in which it slides are pinned. That can leave one cell's modulus a fifth too high. The moduli are Voigt's averages, an upper bound. Neighbours are counted within 1.32 times the cation's usual distance to its three nearest anions, and their means are over the cations. The mean bond length averages each kind of bond's median. The formation energy is from the elements' crystals and molecules, whose runs had their own cutoff and k-meshes, with no correction. The electrons' responses are plain r²SCAN's. The spectrum is of independent electrons on a finer mesh, with the empty bands raised by HSE06's shift. Tauc's line is fitted where α is 30,000 to 200,000 per cm, and no gap is given where it ends well below the cells' lowest transitions. The index is at 633 nm, from ε∞ in a finite field, with that spectrum's dispersion.", "check_against_measurements": {"summary": "Against measurements on dense films and bulk glasses of oxides and oxynitrides, this method's mean error, and its root-mean-square error in a change, were: density 1% low and 5% (45 cases); Young's modulus 18% low and 21% (29 cases); index 1% high and 3% (34 cases); dielectric constant κ 3% low and 37% (76 cases); Tauc gap 13% low and 23% (31 cases, and 1 with no value). Over amorphous materials of all sorts, they were 1% high and 2% for 50 bond lengths, and 1% high and 13% for 53 coordination numbers. No formation energy or thermal conductivity was compared.", "properties": {"density": {"bar": "met", "least_change_taken_as_resolved": "12%"}, "Young's modulus": {"bar": "missed, with an error in a change of 21% (23% among films), against a bar of 11% and 64% for predicting no change", "least_change_taken_as_resolved": "26%"}, "refractive index": {"bar": "missed, with an error in a change of 4.1% among films, against a bar of 3.5% and 19% for predicting no change", "least_change_taken_as_resolved": "7%"}, "dielectric constant κ": {"bar": "missed, with an error in a change of 37% (45% among films), against a bar of 15% and 90% for predicting no change", "least_change_taken_as_resolved": "45%"}, "Tauc gap": {"bar": "missed, with an error in a change of 23%, against a bar of 9% and 39% for predicting no change", "least_change_taken_as_resolved": "26%"}, "mean bond length": {"bar": "missed, with an error in a change of 2.7% among films, against a bar of 2% and 22% for predicting no change", "least_change_taken_as_resolved": "4%"}, "mean coordination number": {"bar": "missed, with an error in a change of 13% (15% among films), against a bar of 10% and 69% for predicting no change", "least_change_taken_as_resolved": "17%"}}}, "atoms_in_the_cell": {"Al": 25, "La": 15, "O": 60}, "density_g_per_cm3": 4.527, "youngs_modulus_gpa": 113.476, "mean_coordination": 5.375, "mean_bond_length_angstrom": 2.135, "formation_energy_ev_per_atom": -3.449, "static_dielectric_constant": 13.24, "refractive_index": 1.828, "tauc_gap_ev": 5.892, "bulk_modulus_gpa": 88.232, "shear_modulus_gpa": 44.132, "electronic_dielectric_constant": 3.272, "hse06_gap_between_levels_at_gamma_ev": 5.203, "failures": [], "structure_from_the_learned_potential": {"cubic_cell_side_angstrom": 11.085, "positions_angstrom": {"Al": [[7.41, 0.353, 4.991], [8.651, 9.274, 9.463], [4.72, 1.068, 5.23], [7.833, 1.18, 10.67], [4.872, 0.815, 10.944], [5.992, 3.662, 0.702], [0.921, 1.752, 2.272], [3.643, 2.464, 2.4], [4.255, 5.9, 10.804], [3.256, 9.147, 6.538], [8.266, 8.911, 6.167], [8.671, 10.215, 2.04], [8.173, 7.792, 3.502], [11.035, 8.29, 2.554], [10.793, 2.488, 10.397], [8.64, 3.528, 8.697], [2.752, 7.488, 4.131], [5.544, 9.04, 4.842], [9.592, 7.432, 0.072], [7.475, 2.915, 6.012], [4.436, 5.516, 2.625], [6.989, 5.092, 4.593], [8.476, 5.265, 1.92], [2.922, 8.383, 9.66], [9.197, 6.327, 8.115]], "La": [[10.804, 3.489, 5.689], [0.288, 10.442, 10.968], [5.651, 10.305, 8.264], [1.521, 5.1, 8.654], [8.873, 2.312, 2.818], [3.42, 9.969, 2.019], [0.117, 10.775, 4.541], [5.258, 3.151, 8.534], [5.957, 6.597, 7.795], [6.399, 8.168, 0.376], [1.023, 5.088, 1.352], [9.571, 0.728, 7.652], [2.27, 0.895, 7.549], [3.713, 4.251, 5.581], [0.312, 8.235, 7.278]], "O": [[1.61, 9.947, 6.308], [2.026, 3.08, 2.159], [3.812, 2.035, 4.062], [8.735, 1.593, 5.626], [1.573, 8.435, 3.204], [2.674, 5.274, 10.809], [4.434, 7.385, 9.84], [2.564, 7.563, 5.871], [8.962, 9.125, 0.126], [10.075, 3.181, 7.818], [5.517, 4.7, 10.447], [5.771, 10.724, 4.349], [4.004, 10.821, 6.202], [4.117, 5.071, 7.832], [7.77, 6.107, 3.341], [8.551, 11.026, 3.665], [7.84, 11.023, 9.431], [4.801, 6.567, 1.291], [10.701, 5.909, 7.329], [9.848, 9.639, 6.1], [7.389, 10.424, 6.543], [1.731, 3.895, 6.576], [10.24, 9.868, 8.883], [2.375, 9.345, 11.066], [10.451, 9.915, 2.104], [5.358, 5.33, 4.06], [4.168, 2.235, 6.695], [1.686, 0.203, 2.492], [7.544, 8.867, 2.28], [7.414, 3.895, 1.627], [3.312, 9.483, 8.336], [9.616, 7.429, 9.418], [7.435, 2.556, 7.815], [4.247, 8.433, 3.795], [7.024, 8.519, 9.159], [8.05, 5.15, 8.702], [2.847, 5.866, 3.354], [4.636, 3.852, 1.865], [6.336, 1.834, 5.214], [6.475, 4.593, 6.27], [8.307, 7.405, 7.045], [10.986, 1.968, 3.675], [8.268, 3.88, 4.68], [0.22, 4.137, 10.412], [7.199, 8.324, 4.857], [0.484, 1.224, 9.418], [4.299, 1.106, 9.318], [4.019, 1.175, 1.302], [10.933, 1.695, 0.894], [8.277, 0.584, 1.127], [11.02, 7.334, 1.067], [8.958, 2.47, 10.133], [6.242, 2.049, 10.926], [5.075, 8.501, 6.511], [0.398, 1.263, 6.3], [1.626, 7.412, 9.015], [9.876, 7.87, 3.761], [5.298, 10.217, 0.024], [8.301, 6.466, 0.683], [9.989, 4.478, 2.243]]}}, "structure_relaxed_by_dft": {"cubic_cell_side_angstrom": 11.089, "positions_angstrom": {"Al": [[7.415, 0.345, 4.985], [8.649, 9.294, 9.48], [4.737, 1.067, 5.226], [7.839, 1.191, 10.679], [4.875, 0.816, 10.954], [6.003, 3.666, 0.704], [0.921, 1.751, 2.268], [3.651, 2.476, 2.402], [4.26, 5.899, 10.813], [3.254, 9.157, 6.546], [8.252, 8.904, 6.167], [8.673, 10.21, 2.021], [8.167, 7.784, 3.498], [11.043, 8.292, 2.552], [10.804, 2.482, 10.394], [8.634, 3.53, 8.702], [2.746, 7.498, 4.136], [5.543, 9.052, 4.85], [9.597, 7.436, 0.07], [7.483, 2.909, 6.015], [4.437, 5.526, 2.634], [6.993, 5.1, 4.607], [8.488, 5.258, 1.925], [2.932, 8.392, 9.671], [9.19, 6.331, 8.12]], "La": [[10.812, 3.481, 5.681], [0.304, 10.448, 10.981], [5.641, 10.321, 8.287], [1.533, 5.108, 8.645], [8.862, 2.291, 2.835], [3.428, 9.977, 2.032], [0.099, 10.778, 4.544], [5.269, 3.158, 8.541], [5.945, 6.603, 7.805], [6.408, 8.167, 0.375], [1.016, 5.08, 1.329], [9.569, 0.73, 7.656], [2.27, 0.93, 7.533], [3.736, 4.241, 5.586], [0.305, 8.253, 7.297]], "O": [[1.608, 9.966, 6.322], [2.03, 3.079, 2.153], [3.824, 2.061, 4.072], [8.745, 1.585, 5.605], [1.567, 8.45, 3.219], [2.683, 5.258, 10.804], [4.438, 7.381, 9.841], [2.557, 7.576, 5.879], [8.957, 9.133, 0.139], [10.049, 3.193, 7.789], [5.534, 4.712, 10.455], [5.773, 10.732, 4.343], [4.012, 10.818, 6.192], [4.108, 5.059, 7.842], [7.773, 6.096, 3.343], [8.548, 11.017, 3.655], [7.845, 11.029, 9.446], [4.8, 6.576, 1.294], [10.706, 5.928, 7.337], [9.833, 9.64, 6.11], [7.376, 10.422, 6.542], [1.752, 3.845, 6.604], [10.245, 9.881, 8.902], [2.386, 9.349, 11.08], [10.454, 9.917, 2.107], [5.362, 5.348, 4.071], [4.211, 2.22, 6.702], [1.691, 0.204, 2.489], [7.538, 8.867, 2.279], [7.429, 3.883, 1.63], [3.317, 9.491, 8.344], [9.601, 7.445, 9.419], [7.438, 2.539, 7.815], [4.243, 8.446, 3.804], [7.023, 8.53, 9.163], [8.04, 5.152, 8.702], [2.845, 5.872, 3.363], [4.648, 3.866, 1.868], [6.355, 1.835, 5.192], [6.457, 4.572, 6.275], [8.288, 7.396, 7.043], [10.985, 1.966, 3.666], [8.284, 3.897, 4.708], [0.216, 4.135, 10.393], [7.192, 8.327, 4.853], [0.499, 1.23, 9.405], [4.291, 1.119, 9.328], [4.033, 1.177, 1.313], [10.946, 1.684, 0.881], [8.285, 0.591, 1.13], [11.032, 7.344, 1.059], [8.974, 2.46, 10.121], [6.246, 2.055, 10.927], [5.075, 8.495, 6.518], [0.376, 1.265, 6.301], [1.628, 7.427, 9.025], [9.873, 7.863, 3.748], [5.317, 10.224, 0.009], [8.312, 6.466, 0.691], [10.009, 4.476, 2.248]]}}, "run_times": ["melt and quench on the learned potential PET-MAD-S 1.6 (with VASP's single points, to correct its pressure), 6 runs (100 atoms): 4,019 to 7,472 s each on 4 vCPUs (AMD EPYC, Intel Xeon).", "r²SCAN+rVV10 relaxation in VASP, 6 runs (100 atoms): 420 to 933 s each on 16 vCPUs (AMD EPYC, Intel Xeon).", "r²SCAN response to a field in VASP, 4 runs (100 atoms): 1,491 to 2,165 s each on 16 vCPUs (AMD EPYC, Intel Xeon).", "r²SCAN+rVV10 force constants in VASP, 4 runs (100 atoms): 587 to 1,131 s each on 16 vCPUs (AMD EPYC, Intel Xeon).", "r²SCAN+rVV10 elastic constants in VASP, 6 runs (100 atoms): 1,031 to 2,334 s each on 16 vCPUs (AMD EPYC, Intel Xeon).", "HSE06 levels in VASP, 4 runs (100 atoms): 151 to 404 s each on 16 vCPUs (AMD EPYC, Intel Xeon).", "r²SCAN optical spectrum in VASP, 4 runs (100 atoms): 725 to 1,107 s each on 16 vCPUs (AMD EPYC)."]}